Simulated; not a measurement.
{"material": "Pm-3m ZrIr₃(111) on P6/mmm TaB₂(0001)", "family": "joints between two conductors", "design": {"substrate": "TaB2", "film": "ZrIr3", "fit": 1}, "method": "One abrupt interface between two stoichiometric slabs in vacuum, at 0 K, with the film strained to the substrate. Indices are on the axes of each space group's standard setting. Each crystal was relaxed beforehand in r²SCAN+rVV10 in VASP. The learned potential PET-MAD ranked its faces and endings, and with D3 chose the arrangement, and but for magnetic metals and some other magnets set the film's thinning and inner displacements and each slab's far face, which DFT holds as they are. r²SCAN+rVV10 in our DFT code (PAW, 480 eV, dipole correction) relaxed up to 6 Å on each side of the interface, and the same atoms of each slab alone, for up to three pairs of endings. The values are those of the pair with the highest work of separation less the cost of its two cuts, which is the potential's less what the bare slabs gain in DFT.", "check_against_measurements": {"summary": "The works were compared with published values for 30 pairs. The 6 pairs of solid elements, whose values rest on estimated surface energies, were 0.27 J/m² off (root mean square), but the 24 of a metal on a carbide, nitride or boride, mostly measured as liquid drops and then raised by 28% (the median by which the solid metals' calculated surface energies exceed their liquids' measured surface tensions), were 1.3 J/m² too high on average, and their differences hardly beat predicting none (1.15 against 1.26 J/m²). The work functions of 41 faces, nearly all of elements, were 0.31 eV off, and 0.11 eV too low on average. Works between other compounds, and the distance, are unchecked. About a fifth of the library was added after this comparison: most of its magnets, ordered alloys and semimetals, every crystal of over 24 atoms, and those with Pr, Nd or a noble gas.", "properties": {"work of separation": {"bar": "missed, with an error in a change of 1.18 J/m², against a bar of 0.45 and 1.44 for predicting no change", "least_change_taken_as_resolved": "1.45 J/m²"}, "contact potential": {"bar": "missed, with an error in a change of 0.41 eV, against a bar of 0.30 and 0.82 for predicting no change", "least_change_taken_as_resolved": "0.45 eV"}}}, "warnings": ["Nothing tests how far the two crystals would react in time, or whether this interface could be grown. Other faces, endings or oxygen contents can give very different values."], "substrate": {"formula": "TaB2", "space_group": "P6/mmm", "lattice_lengths_A": [3.082, 3.082, 3.31], "face": "(0001)", "cells_in_the_ending": 1, "outer_planes_before_relaxing": "Ta, B₂ at 1.7 Å", "on_the_relaxed_bare_face": "each element's outermost atom lies at a depth of 0.0 Å for Ta and 1.5 Å for B", "bare_work_function_eV": 4.91}, "film": {"formula": "ZrIr3", "space_group": "Pm-3m", "lattice_lengths_A": [3.943, 3.943, 3.943], "face": "(111)", "cells_in_the_ending": 1, "outer_planes_before_relaxing": "ZrIr₃, ZrIr₃ at 2.3 Å", "on_the_relaxed_bare_face": "each element's outermost atom lies at a depth of 0.0 Å for Zr and 0.2 Å for Ir", "note": "The lattice lengths are the unstrained crystal's, and the bare levels the strained film's.", "bare_work_function_eV": 4.77}, "fit": "1 cell of ZrIr₃(111) on 3 of TaB₂(0001), with [1-10] along [1-100], in 24.7 Å² and 60 atoms; the film is strained by −4.3% and −4.3% in the plane and +1.9% along its normal", "values": {"work_of_separation_J_per_m2": 5.81, "shortest_distance_across_A": 2.56, "contact_potential_eV": -0.14}, "standard_errors": {}, "definitions": {"work_of_separation_J_per_m2": "The energy to part the interface into two relaxed slabs, with the film still strained.", "shortest_distance_across_A": "The shortest distance between an atom of the substrate and one of the film.", "contact_potential_eV": "The film's work function less the substrate's, on the bare faces that join."}, "search": ["the learned potential PET-MAD, with D3's dispersion, relaxed 32 placings of 2 pairs of endings, and has a work of separation of 5.96 J/m² for this one", "TaB₂ ends, before relaxing and in one cell of its face, in Ta, B₂ at 1.7 Å", "ZrIr₃ ends, before relaxing and in one cell of its face, in ZrIr₃, ZrIr₃ at 2.3 Å"], "other_endings": ["in the same DFT with TaB₂ ending in B₂, Ta at 1.7 Å, which ranks 0.93 J/m² behind: contact potential −1.55 eV and work of separation 4.96 J/m², with a bare work function of 6.32 eV for TaB₂ and Ir–B nearest across (its joined cell's furthest atom, of Zr, moved 0.13 Å)"], "bonding": "shortest distance across 2.56 Å (Ir–Ta, the film's atom first); contacts within 1.17 times their covalent radii and 0.7 Å of both atoms' shortest: Ir–Ta 28.4 per nm² at 2.56–3.10 Å, Zr–Ta 8.1 per nm² at 2.98–3.25 Å", "structure": {"cell_A": [[0.0, 5.338, 0.0], [-4.623, -2.669, 0.0], [0.0, 0.0, 40.32]], "symbols": "B B Ta B B Ta B B Ta B B Ta B B Ta B B Ta B B Ta B B Ta B B Ta B B Ta B B Ta B B Ta Zr Ir Ir Ir Zr Ir Ir Ir Zr Ir Ir Ir Zr Ir Ir Ir Zr Ir Ir Ir Zr Ir Ir Ir", "substrate_atoms": 36, "positions_from_the_learned_potential_A": [[-3.08, 1.78, 7.42], [-1.54, 0.89, 7.42], [-3.08, -0.0, 9.05], [-3.08, 1.78, 10.69], [-1.54, 0.89, 10.69], [-3.08, -0.0, 12.33], [-3.08, 1.78, 13.98], [-1.54, 0.89, 13.98], [-3.08, 0.0, 15.64], [-3.09, 1.78, 17.25], [-1.53, 0.88, 17.29], [-3.09, 0.0, 18.83], [-4.62, -0.89, 7.42], [-3.08, 3.56, 7.42], [-4.62, 2.67, 9.05], [-0.0, 1.78, 10.69], [-3.08, -1.78, 10.69], [0.0, 0.0, 12.33], [0.0, 1.78, 13.98], [-3.08, -1.78, 13.98], [-0.0, -0.0, 15.63], [-0.0, 1.77, 17.28], [-3.09, -1.78, 17.25], [-4.56, 2.67, 18.93], [-1.54, 4.45, 7.42], [-4.62, 0.89, 7.42], [-1.54, 2.67, 9.05], [-1.54, 4.45, 10.69], [-0.0, 3.56, 10.69], [-1.54, 2.67, 12.33], [-1.54, 4.45, 13.98], [0.0, 3.56, 13.98], [-1.54, 2.67, 15.64], [-1.53, -0.88, 17.29], [-0.0, 3.56, 17.28], [-1.6, 2.67, 18.77], [-2.05, 0.01, 32.9], [-4.36, -1.33, 32.86], [-4.36, 1.35, 32.87], [-2.06, 2.68, 32.87], [-3.59, 2.68, 30.6], [-1.28, 4.02, 30.59], [-1.28, 1.35, 30.59], [-3.59, 0.01, 30.59], [-0.51, 2.68, 28.29], [-2.82, 1.35, 28.29], [-2.82, -1.32, 28.29], [-0.51, 0.01, 28.29], [-2.06, 0.01, 26.02], [-4.36, -1.32, 25.96], [-4.36, 1.35, 25.96], [-2.06, 2.68, 25.97], [-3.59, 2.68, 23.59], [-1.29, 4.02, 23.7], [-1.29, 1.34, 23.7], [-3.56, 0.01, 23.63], [-0.49, 2.68, 21.47], [-2.84, 1.37, 21.05], [-2.84, -1.35, 21.06], [-0.62, 0.01, 21.39]], "relaxed_positions_A": [[-3.08, 1.78, 7.42], [-1.54, 0.89, 7.42], [-3.08, -0.0, 9.05], [-3.08, 1.78, 10.69], [-1.54, 0.89, 10.69], [-3.08, 0.0, 12.33], [-3.08, 1.78, 13.98], [-1.54, 0.89, 13.98], [-3.09, 0.0, 15.62], [-3.1, 1.78, 17.27], [-1.55, 0.88, 17.3], [-3.1, 0.0, 18.86], [-4.62, -0.89, 7.42], [-3.08, 3.56, 7.42], [-4.62, 2.67, 9.05], [-0.0, 1.78, 10.69], [-3.08, -1.78, 10.69], [0.0, 0.0, 12.33], [0.0, 1.78, 13.98], [-3.08, -1.78, 13.98], [-0.01, 0.0, 15.61], [-0.02, 1.77, 17.3], [-3.11, -1.78, 17.27], [-4.58, 2.67, 18.97], [-1.54, 4.45, 7.42], [-4.62, 0.89, 7.42], [-1.54, 2.67, 9.05], [-1.54, 4.45, 10.69], [-0.0, 3.56, 10.69], [-1.54, 2.67, 12.33], [-1.54, 4.45, 13.98], [0.0, 3.56, 13.98], [-1.55, 2.67, 15.63], [-1.55, -0.88, 17.3], [-0.02, 3.56, 17.3], [-1.62, 2.67, 18.8], [-1.96, -0.0, 32.98], [-4.27, -1.34, 32.95], [-4.27, 1.34, 32.95], [-1.97, 2.67, 32.95], [-3.5, 2.67, 30.68], [-1.19, 4.01, 30.67], [-1.19, 1.34, 30.68], [-3.5, 0.0, 30.67], [-0.42, 2.67, 28.37], [-2.73, 1.34, 28.37], [-2.73, -1.33, 28.37], [-0.42, 0.0, 28.37], [-1.96, 0.01, 26.08], [-4.27, -1.33, 26.03], [-4.27, 1.34, 26.03], [-1.97, 2.67, 26.05], [-3.48, 2.68, 23.65], [-1.18, 4.02, 23.75], [-1.18, 1.34, 23.76], [-3.46, 0.01, 23.73], [-0.37, 2.68, 21.5], [-2.71, 1.36, 21.06], [-2.71, -1.34, 21.06], [-0.47, 0.01, 21.48]], "largest_force_eV_per_A": 0.041}, "run_times": ["structure search with the learned potential PET-MAD and D3 (60 atoms): 131 s on 16 vCPUs (Intel Xeon).", "r²SCAN+rVV10 relaxation of a slab in our DFT code, 5 runs (24 to 60 atoms): 55 to 133 s each on 16 vCPUs (AMD EPYC).", "r²SCAN+rVV10 single point of a slab in our DFT code, 5 runs (24 to 60 atoms): 41 to 134 s each on 16 vCPUs (AMD EPYC)."]}